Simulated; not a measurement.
{"material": "A free film of wurtzite (P6₃mc) ZnO with (10-10) faces, 6 layers of cations thick, in a 2×1 cell, at its crystal's own lattice, with 2 × (NH3 taken up) on each face of the cell", "series": ["A free film of wurtzite (P6₃mc) ZnO with (10-10) faces, 6 layers of cations thick, in a 2×1 cell, at its crystal's own lattice, with both faces ended alike. What changes is the ending.", "A free film of wurtzite (P6₃mc) ZnO with (10-10) faces, 6 layers of cations thick, in a 2×1 cell, at its crystal's own lattice, with n × (NH3 taken up) on each face of the cell. What changes is the number n.", "A free film of a compound in the phase wurtzite (P6₃mc) with (10-10) faces, 6 layers of cations thick, in a 2×1 cell, at its crystal's own lattice, with 2 × (NH3 taken up) on each face of the cell. What changes is the compound."], "method": "Plane-wave PAW DFT in VASP 6.6.1, with static nuclei and a 600 eV cutoff, on a neutral periodic film of Zn24O24H12N4 with 14 Å of vacuum and a dipole correction. It was cut from the crystal's r²SCAN+rVV10 structure (indexed on a cell of 3.231, 3.231 and 5.200 Å at 90.0°, 90.0° and 120.0°), with a face of 6.461 × 5.200 Å at 90.0°. Energies are on a 3×2 k-mesh that is shifted off Γ. Levels are on a 3×4 one with Γ, which can miss a band's edge, and so are HSE06's energies, as differences from r²SCAN+rVV10's. One-shot HSE06 is HSE06's energy and levels on r²SCAN+rVV10's orbitals, without self-consistency. There is no vibrational energy, substrate or electrode. The learned potential PET-MAD, with an electrostatic term of ours, relaxed 820 arrangements of a face on 2 cuts of the crystal, with the inside held, and then 61 whole films. With its steps, r²SCAN+rVV10 relaxed 6 structures, and this is the lowest that keeps the phase. The others ended +0.04, +0.64, +0.68, +0.73 and +0.92 eV from it. No larger cell was searched, and no other phase unless the film fell into it. Its cations were cut only as they can be in the face's smallest cell. Every atom was free, with no symmetry. The other functionals' values are single points on that structure and on its crystal's. By our own marks, a film keeps its phase if at most a twentieth of its middle layers' bonds break, as few are new, and as vectors they lie within 0.28 Å of the crystal's on average. A bond that moves by over 1.2 Å counts as broken.", "known_errors": ["r²SCAN+rVV10's adsorption energies of water, with no vibrations, against 10 heats measured on oxides' powders: 39% off on average (our mark is 25%), and 10 are too large in size; the changes between them are 59% off (mark 50%), and 26 of 33 go the right way. This missed our marks.", "r²SCAN+rVV10's adsorption energies of water and ammonia, with no vibrations, against 6 from thermal desorption off single faces of TiO2 and MgO: 24% off on average (our mark is 25%), and 5 are too large in size; the changes between them are 40% off (mark 50%), and 6 of 6 go the right way. This met our marks.", "r²SCAN+rVV10's surface energies with water, against 7 measured on powders: 62% off on average (our mark is 25%), and 0 are too large in size; the changes between them are 92% off (mark 50%), and 13 of 17 go the right way. This missed our marks.", "The crystals' ionisation energies in HSE06, one-shot or self-consistent, against 9 from photoemission on oxides and GaN: 7% off on average (our mark is 10%), and 3 are too large in size; the changes between them are 71% off (mark 50%), and 24 of 27 go the right way. This missed our marks.", "A search with twice the effort, from another seed, found a lower form, by over 0.02 J/m², in 3 of 34 films with an ending or moved ions that keep their phase. The largest gain was 0.09 J/m², or 8% of their mean surface energy.", "The records give the forms so found, but a film with no such start may have missed as much.", "With hydrogen on the faces, the levels depend on which of several nearly tied arrangements is lowest. In 33 of our first 94 watered films with several forms, those within 0.1 eV of each other differed by over 0.5 eV in the vacuum's step, and by up to 1.9 eV, or 30% of an ionisation energy.", "In PBEsol, Quantum ESPRESSO's energies for each area differ from VASP's by 1.1% on average, in 82 of our bare films.", "On average over the 27 of our bare ZnO films that had both, one-shot HSE06 differs from self-consistent HSE06 by 0.4% in the energy for each area, +0.32 eV (+5.0%) in the ionisation energy and +0.09 eV (+3.4%) in the gap."], "thickness_at_the_crystal's_density_nm": 1.68, "r²SCAN+rVV10_phase": "Of the 48 bonds that its middle has as cut, it has broken 0, and it has made 0 new. As vectors they lie 0.01 Å from the crystal's. The coordination there is 4.0. So it keeps its phase.", "energies": {"about": "The film's energy over that of its crystal and the gases, for the area of its two faces, so it's their mean. The cell takes up 4 NH3, as free molecules at 0 K.", "surface_energy_J_per_m2": {"r²SCAN+rVV10": 0.016, "r²SCAN": -0.025, "PBEsol": -0.115, "LDA": -0.291, "one-shot HSE06": -0.05}, "the_compound's_usual_phase": "wurtzite (P6₃mc)", "the_film's_energy_over_that_phase's_crystal_and_the_gases_meV_per_cation": {"r²SCAN+rVV10": 2.8, "r²SCAN": -4.3, "PBEsol": -20.1, "LDA": -50.9, "one-shot HSE06": -8.8}, "coverage": "5.95 × (NH3 taken up) per nm²", "energy_of_the_change_from_the_bare_film_eV": {"for": "each (NH3 taken up)", "r²SCAN+rVV10": -1.339, "r²SCAN": -1.198, "PBEsol": -1.169, "LDA": -1.494, "one-shot HSE06": -1.111, "methods_agree_on_the_sign": "yes"}}, "r²SCAN+rVV10_stress": {"about": "The film's stress beyond its crystal's, as the mean of its two faces. It's positive where a face would shrink, and x is along the cell's first axis.", "surface_stress_N_per_m": {"xx": -0.03, "yy": -0.15, "xy": 0.0}}, "r²SCAN+rVV10_polarisation": {"cations'_mean_shift_against_the_anions_along_x_y_and_the_normal_A": {"in_the_crystal": [0.0, 0.624, 0.0], "in_the_film's_middle": [0.0, 0.626, 0.0]}, "about_that_shift": "The film's is the crystal's, plus the mean change in each middle cation's offset from the centre of the 5 anions that are its nearest in the unstrained crystal.", "that_shift_in_the_middle_along_the_crystal's_as_percent_of_it": 100}, "levels_eV": {"the_top's_vacuum_over_the_bottom's": {"r²SCAN+rVV10": 0.0, "r²SCAN": 0.0, "PBEsol": 0.0, "LDA": 0.0}, "about_the_edges": "Against the vacuum beside each face. The film's own edges are its last filled and first empty levels, wherever in the film they lie. The crystal's edges are those of the bulk, placed by the mean potential at the middle layers' cations, so they leave out surface states and confinement.", "the_film's_own_edges": {"r²SCAN+rVV10": {"top": {"ionisation_energy": 4.05, "electron_affinity": 2.49}, "bottom": {"ionisation_energy": 4.05, "electron_affinity": 2.49}, "gap": 1.56}, "one-shot HSE06": {"top": {"ionisation_energy": 5.11, "electron_affinity": 2.19}, "bottom": {"ionisation_energy": 5.11, "electron_affinity": 2.2}, "gap": 2.92}}, "the_crystal's_edges": {"r²SCAN+rVV10": {"top": {"ionisation_energy": 4.0, "electron_affinity": 2.81}, "bottom": {"ionisation_energy": 4.0, "electron_affinity": 2.82}, "gap": 1.19}, "one-shot HSE06": {"top": {"ionisation_energy": 5.06, "electron_affinity": 2.48}, "bottom": {"ionisation_energy": 5.06, "electron_affinity": 2.48}, "gap": 2.58}}, "change_in_the_crystal's_ionisation_energy_from_the_bare_film_as_the_faces'_mean": {"r²SCAN+rVV10": -2.26, "one-shot HSE06": -2.26, "methods_agree_on_the_sign": "yes"}}, "r²SCAN+rVV10_structure": {"about": "Coordinations are Hoppe's effective ones, with their weighted bond lengths. An anion's charge is Bader's, with its hydrogens'. A face's anions are those down to 1.2 Å under its outer layer of cations.", "space_group_within_0.05_A": "P2_1", "its_cut_leaves_two_like_faces": true, "the_crystal": {"coordination": 4.0, "bond_A": 1.969, "bader_charge_e": 1.27, "anions": ["4 O on 4 cations at 1.97 Å, -1.27 e"]}, "layers_of_cations_from_the_top": {"coordination": [4.0, 4.0, 4.0, 4.0, 4.0, 4.0], "bond_A": [1.979, 1.97, 1.97, 1.969, 1.97, 1.979], "bader_charge_e": [1.25, 1.27, 1.27, 1.27, 1.27, 1.25]}, "each_face's_anions_and_any_foreign_ones_inside": {"top": ["2 NH2 on 2 cations at 1.98 Å, -0.53 e", "2 O on 4 cations at 1.97 Å, -1.27 e", "2 OH on 2 cations at 1.99 Å, -0.68 e"], "bottom": ["2 NH2 on 2 cations at 1.98 Å, -0.53 e", "2 O on 4 cations at 1.97 Å, -1.27 e", "2 OH on 2 cations at 1.99 Å, -0.68 e"]}, "cell_A": [[6.461, 0.0, 0.0], [0.0, 5.2, 0.0], [0.0, 0.0, 33.9]], "fractional_positions": {"H": "0.2521 0.9872 0.7928; 0.7477 0.8608 0.7865; 0.2714 0.6993 0.7744; 0.9312 0.4688 0.7526; 0.6019 0.4728 0.7467; 0.1729 0.4046 0.7422; 0.0769 0.9054 0.2577; 0.6479 0.9731 0.2533; 0.3188 0.9696 0.2475; 0.9785 0.2001 0.2256; 0.5021 0.3615 0.2135; 0.9976 0.4882 0.2072", "N": "0.2555 0.8875 0.7670; 0.0239 0.3653 0.7343; 0.2258 0.8660 0.2657; 0.9943 0.3883 0.2330", "O": "0.7484 0.8336 0.7584; 0.4985 0.3748 0.7326; 0.4986 0.8849 0.6797; 0.9989 0.8783 0.6793; 0.7495 0.3832 0.6510; 0.2491 0.3815 0.6509; 0.7489 0.8844 0.5967; 0.2491 0.8833 0.5965; 0.4995 0.3846 0.5686; 0.9991 0.3839 0.5685; 0.4993 0.8855 0.5140; 0.9989 0.8852 0.5139; 0.2495 0.3855 0.4861; 0.7491 0.3857 0.4860; 0.2494 0.8850 0.4315; 0.7491 0.8855 0.4314; 0.9995 0.3847 0.4035; 0.4996 0.3853 0.4033; 0.0002 0.8828 0.3491; 0.4996 0.8840 0.3491; 0.2503 0.3791 0.3207; 0.7508 0.3855 0.3203; 0.7512 0.8752 0.2675; 0.5014 0.3342 0.2416", "Zn": "0.0065 0.9851 0.7351; 0.4961 0.9946 0.7349; 0.9978 0.4966 0.6798; 0.4982 0.5053 0.6776; 0.7503 0.0033 0.6519; 0.2470 0.0016 0.6515; 0.7499 0.5045 0.5961; 0.2487 0.5032 0.5961; 0.4993 0.0049 0.5691; 0.9987 0.0041 0.5690; 0.4993 0.5059 0.5136; 0.9991 0.5055 0.5135; 0.2492 0.0059 0.4865; 0.7490 0.0060 0.4864; 0.2498 0.5053 0.4310; 0.7492 0.5059 0.4310; 0.9998 0.0048 0.4040; 0.4987 0.0054 0.4039; 0.0022 0.5031 0.3485; 0.4989 0.5041 0.3481; 0.7510 0.0059 0.3225; 0.2514 0.9974 0.3202; 0.7538 0.4949 0.2652; 0.2432 0.4859 0.2649"}}, "notes_on_the_results": {"doubts": ["It lies on another cut of the crystal than the one that breaks the fewest bonds, on which it ended higher or left its phase. Its cut leaves part of a rumpled layer on each face, so each of its layers here joins parts of two. Like films may lie on either cut, and a difference between them can be mainly due to that.", "The bare film that its change counts from lies on another cut of the crystal, so that change includes rearranging the film from one cut to the other."]}, "run_times": ["a crystal's r²SCAN+rVV10 relaxation in VASP, with steps from PET-MAD (4 atoms): 283 s on 8 vCPUs (AMD EPYC).", "a search of the faces with the learned potential PET-MAD, 7 runs (24 to 64 atoms): 106 to 294 s each on 16 vCPUs (AMD EPYC, Intel Xeon).", "a film's r²SCAN+rVV10 relaxation in VASP, with steps from PET-MAD, 2 runs (24 atoms): 346 to 435 s each on 16 vCPUs (Intel Xeon).", "a film's r²SCAN+rVV10 relaxation in VASP, with steps from PET-MAD, 9 runs (64 atoms): 721 to 2,300 s each on 32 vCPUs (AMD EPYC, Intel Xeon).", "relaxations with the learned potential PET-MAD, 3 runs (24 to 64 atoms): 14 to 22 s each on 8 vCPUs (AMD EPYC, Intel Xeon).", "a film's single points in VASP, in r²SCAN+rVV10, r²SCAN, PBEsol and the LDA, with Bader's charges by critic2 (64 atoms): 1,436 s on 32 vCPUs (AMD EPYC).", "a film's one-shot HSE06 single point in VASP, after one in r²SCAN+rVV10 (64 atoms): 1,521 s on 32 vCPUs (Intel Xeon).", "a crystal's single points in VASP, in r²SCAN+rVV10, r²SCAN, PBEsol and the LDA, with Bader's charges by critic2, 3 runs (4 to 8 atoms): 141 to 281 s each on 8 vCPUs (AMD EPYC, Intel Xeon).", "a crystal's one-shot HSE06 single point in VASP, after one in r²SCAN+rVV10 (8 atoms): 327 s on 16 vCPUs (AMD EPYC).", "a crystal's one-shot HSE06 single point in VASP, after one in r²SCAN+rVV10, 2 runs (4 atoms): 348 to 370 s each on 8 vCPUs (AMD EPYC).", "a film's single points in VASP, in r²SCAN+rVV10, r²SCAN, PBEsol and the LDA, with Bader's charges by critic2 (24 atoms): 473 s on 16 vCPUs (AMD EPYC).", "a film's r²SCAN+rVV10 single point in VASP, as a triplet (24 atoms): 485 s on 16 vCPUs (Intel Xeon).", "a film's one-shot HSE06 single point in VASP, after one in r²SCAN+rVV10 (24 atoms): 803 s on 16 vCPUs (AMD EPYC).", "a molecule's r²SCAN+rVV10 relaxation in VASP, and its single points in the other functionals (4 atoms): 344 s on 16 vCPUs (Intel Xeon)."]}